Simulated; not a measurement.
{"formula": "Nb3SI3Br3Cl", "space_group": "P3m1", "property": "band gap", "method": {"name": "HSE06, without phonons or spin–orbit coupling, but for the values that name the coupling", "program": "dft", "known_error": "We have no test on such crystals, and in our tests on other compounds of early transition metals HSE06 was usually wider than the measured gap, mostly an edge of absorption, by 0.4 to 1.0 eV."}, "notes": ["The change that spin–orbit coupling makes to the gap is from HSE06 made self-consistent with it."], "structure": {"cell": {"a": 7.301, "c": 6.553}, "sites": [["Nb", "3d", 0.1325, 0.8675, 0], ["S", "1a", 0, 0, 0.2601], ["I", "3d", 0.5026, 0.4974, 0.2486], ["Br", "3d", 0.8321, 0.1679, 0.7434], ["Cl", "1b", "1/3", "2/3", 0.8202]], "relaxed_in": "r²SCAN+rVV10", "starting_structure": "a calculated one from the Open Quantum Materials Database"}, "values": {"band_gap_eV": 1.51, "gap_type": "direct", "valence_top_at": "Γ", "conduction_bottom_at": "Γ", "least_direct_gap_eV": 1.51, "band_gap_with_spin_orbit_eV": 1.35, "least_direct_gap_with_spin_orbit_eV": 1.35}, "ground_state": {"method": "r²SCAN+rVV10", "program": "dft", "energy_above_hull_meV_per_atom": 32, "band_gap_eV": 0.91, "band_gap_with_spin_orbit_eV": 0.82, "magnetic_order": "none"}, "run_times": {"this_property": ["HSE06 single point with band energies, 2 runs (11 atoms): 22 s (18 k-points, bands at 1 k-point) and 1.9 min (4×4×4 k-mesh, bands at 4 k-points) on 16 vCPUs (Intel Xeon).", "HSE06+SOC single point with band energies (11 atoms, 18 k-points, bands at 1 k-point): 2.9 min on 16 vCPUs (Intel Xeon).", "Together these used 84 vCPU-minutes."]}}